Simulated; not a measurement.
{"formula": "YHg2", "space_group": "P6/mmm", "property": "magnetic ground state among collinear orders", "method": {"name": "r²SCAN", "program": "dft", "known_error": "On metals with no moment on V to Ni or in an f shell in our tests, it told rightly whether a magnet has a net moment or is an antiferromagnet in 4 of 7, gave moments to 7 of 18 that have no magnetic order, and made weak magnets' moments several times too large. Its competing phases and elements may have used one too. Put on one zero, their energies agreed within 0.13 meV per atom in nine of ten, but about one magnetic run in fifty ended in another state."}, "notes": ["The moments are spins alone, and a site's is that within a sphere whose radius is about 0.4 of its atom's shortest bond.", "The values with spin–orbit coupling rest on a further run, with no atom moved and the spins started along c. All the others leave it out.", "The polarisation is averaged over about 0.1 eV."], "caution": "Some of these results are doubtful; see the notes after them.", "values": {"magnetic_order": "ferromagnetic", "kind_of_order_is_decided_in_this_method": true, "net_moment_μB_per_formula_unit": 0.24, "magnetisation_T": 0.04, "site_moments_μB": {"Y": 0.14}, "spin_polarisation_at_fermi_level_percent": 31, "with_spin_orbit": {"net_spin_moment_μB_per_formula_unit": 0.24}, "without_it_on_the_same_k_points": {"net_spin_moment_μB_per_formula_unit": 0.25}, "list_of_orders": [{"order": "parallel spins", "energy_meV_per_magnetic_atom": 0}, {"order": "no moments", "energy_meV_per_magnetic_atom": 3.8}]}, "structure": {"cell": {"a": 4.867, "c": 3.487}, "sites": [["Y", "1a", 0, 0, 0], ["Hg", "2d", "1/3", "2/3", 0.5]], "relaxed_in": "r²SCAN", "starting_structure": "a measured one from the Crystallography Open Database"}, "ground_state": {"method": "r²SCAN", "program": "dft", "energy_above_hull_meV_per_atom": 8}, "notes_on_the_results": {"notes": ["By their coarse meshes of k-points, the list's energies can be several meV off.", "Learned potentials relaxed some other structures of this formula and put them higher, and DFT didn't calculate them, so one may still be lower.", "DFT often gives a metal weak moments that the real one lacks, so this one's may not be real.", "This is the lowest state found from five collinear starts. The list's distances and energies, per Y, are from rougher runs with fewer k-points, on the structure relaxed from parallel spins. With the two compared states relaxed and with the full k-points, the best other state lies 10.7 meV per Y higher."]}}